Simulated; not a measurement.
{"formula": "KHS2O7", "space_group": "P2_1/c", "property": "band gap under pressure", "method": {"name": "r²SCAN, from cells of slightly less and more volume with the shape and atoms relaxed, at 0 K", "program": "dft", "known_error": "In our tests of r²SCAN on nine mostly stiff crystals without moments, the gap's dE/d ln V was on average 1.0 eV from the measured one and its dE/dP 7 meV per GPa, though a soft crystal's error per GPa can be many times that."}, "notes": ["The remaining notes are on the crystal's structure and ground state.", "The gap in r²SCAN is typically 20 to 30% too narrow, by our tests."], "structure": {"cell": {"a": 7.229, "b": 10.523, "c": 8.332, "beta": 107.99}, "sites": [["K", "4e", 0.158, 0.2041, 0.0375], ["H", "4e", 0.3971, 0.554, 0.2144], ["S", "4e", 0.1716, 0.5571, 0.8868], ["S", "4e", 0.4076, 0.5986, 0.6696], ["O", "4e", 0.0083, 0.6286, 0.7845], ["O", "4e", 0.1789, 0.0753, 0.3466], ["O", "4e", 0.2286, 0.5989, 0.5349], ["O", "4e", 0.2211, 0.5871, 0.0652], ["O", "4e", 0.3685, 0.6226, 0.8453], ["O", "4e", 0.4415, 0.1868, 0.8276], ["O", "4e", 0.4831, 0.0394, 0.1834]], "relaxed_in": "r²SCAN", "starting_structure": "a calculated one from the Materials Project"}, "values": {"gap_slope_with_pressure_meV_per_GPa": 126, "gap_slope_with_log_volume_eV": -2.08, "least_direct_gap_slope_with_log_volume_eV": -2.18, "hydrostatic_bulk_modulus_GPa": 16.6}, "ground_state": {"method": "r²SCAN", "program": "dft", "energy_above_hull_meV_per_atom": 0, "band_gap_eV": 6.33, "magnetic_order": "none"}, "notes_on_the_results": {"notes": ["With 2% less and more volume (steps of 0.02 in ln V), and the shape and atoms relaxed, the pressure changes by +0.36 and −0.30 GPa, which is a bulk modulus of 16.6 GPa. Each 1% of volume changes a by 0.35%, b by 0.33% and c by 0.38%, and the angles too.", "The r²SCAN gap changes by +43 meV when squeezed and by −40 meV when stretched, so dE/d ln V is −2.08 eV and dE/dP is 125.6 meV per GPa.", "The least direct gap changes by +45 meV when squeezed and by −42 meV when stretched, so its dE/d ln V is −2.18 eV and its dE/dP is 132.0 meV per GPa."]}, "run_times": {"this_property": ["r²SCAN relaxation in a fixed cell, 7 runs (44 atoms, 60 k-points): from 29 s (2 steps) to 93 s (11 steps) on 16 vCPUs (AMD EPYC), summing to 7.3 min.", "r²SCAN single point with band energies, 3 runs (44 atoms, 20 k-points): from 14 s (bands at 30 k-points) to 16 s (bands at 18 k-points) on 16 vCPUs (AMD EPYC), summing to 46 s.", "Together these used 2.2 vCPU-hours."]}}